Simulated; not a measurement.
{"formula": "Y2AuZn3Ga4", "space_group": "P-4m2", "property": "Mössbauer parameters", "of": {"nucleus": "197Au"}, "method": {"name": "r²SCAN", "program": "dft", "known_error": "Those of linear gold(I) were 11 to 38% too small, and those of square-planar gold(III) up to 1.9 mm/s off, most of all where the measured one is near zero."}, "notes": ["Spin–orbit coupling is left out, which can move the gradients at and beside Au. In our tests it moved some heavy elements' by next to nothing, and Bi's in Bi₂Se₃ by over half.", "The line was fitted to shifts from −1.47 to +2.45 mm/s, so one outside that range may be further off."], "values": {"sites": {"Au": {"isomer_shift_mm_per_s": null, "quadrupole_splitting_mm_per_s": -1.08, "Vzz_1e21_V_per_m2": -10.2, "asymmetry": 0, "Vzz_axis": "along c"}}}, "structure": {"cell": {"a": 4.131, "c": 10.715}, "sites": [["Y", "2g", 0, 0.5, 0.2508], ["Au", "1a", 0, 0, 0], ["Zn", "1b", 0.5, 0.5, 0], ["Zn", "2g", 0, 0.5, 0.637], ["Ga", "1c", 0.5, 0.5, 0.5], ["Ga", "1d", 0, 0, 0.5], ["Ga", "2g", 0, 0.5, 0.8591]], "relaxed_in": "r²SCAN", "starting_structure": "a calculated one from the Alexandria database"}, "ground_state": {"method": "r²SCAN", "program": "dft", "energy_above_hull_meV_per_atom": 27, "magnetic_order": "none"}, "notes_on_the_results": {"notes": ["The parameters are for atoms at rest. Velocities are for the γ ray of 77.3 keV. The splitting has the sign of eQVzz, for the ground level's tabulated quadrupole moment Q of +547 mb (Stone, IAEA, INDC(NDS)-0833, 2021).", "At Au the isomer shift comes out as +3.13 mm/s.", "By Löwdin's projections in the DFT code, Au's d orbitals hold 9.59 electrons, and dxy + dx²−y² − (dxz + dyz)/2 − dz² is +0.04, with z along the axis of Vzz. These counts move charge from anions to cations, so they compare only between sites with like neighbours, and to about 0.03 electron. A positive imbalance makes Vzz more positive, but uneven p orbitals, which aren't counted, often outweigh it.", "The isomer shift is against a source in Pt, from the density at the nucleus by a straight line that is fitted to the measured shifts of 12 sites. It misses those by nearly a fifth of their range, so the shift isn't given as a value."]}, "run_times": {"this_property": ["r²SCAN single point with electric field gradients (10 atoms, 2,250 k-points): 2.8 min on 4 vCPUs (Intel Xeon).", "r²SCAN single point with electric field gradients on a coarser k-mesh as a check (10 atoms, 968 k-points): 87 s on 4 vCPUs (Intel Xeon).", "r²SCAN single point (10 atoms, 486 k-points): 42 s on 4 vCPUs (AMD EPYC).", "Together these used 20 vCPU-minutes."]}}